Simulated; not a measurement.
{"formula": "Mg4ZnGa3", "space_group": "P4/mmm", "property": "electric field gradients and quadrupole couplings", "method": {"name": "r²SCAN", "program": "dft", "known_error": "In our tests on 74 crystals, 83 quadrupole couplings of various elements lay typically 10% from the measured ones, and within 25% four times in five, though small ones can be far off."}, "caution": "Some of these results are doubtful; see the notes after them.", "values": {"sites": null}, "structure": {"cell": {"a": 4.712, "c": 6.574}, "sites": [["Mg", "4i", 0, 0.5, 0.2469], ["Zn", "1a", 0, 0, 0], ["Ga", "1b", 0, 0, 0.5], ["Ga", "1c", 0.5, 0.5, 0], ["Ga", "1d", 0.5, 0.5, 0.5]], "relaxed_in": "r²SCAN", "starting_structure": "a calculated one from the Alexandria database"}, "ground_state": {"method": "r²SCAN", "program": "dft", "energy_above_hull_meV_per_atom": 63, "magnetic_order": "none"}, "notes_on_the_results": {"notes": ["The gradients are for atoms at rest. Vzz is the tensor's principal value of largest size, in 10²¹ V/m², and η its asymmetry. C_Q is the size of eQVzz/h, for ⁶⁹Ga, which has spin 3/2 and Q = +171 mb (Stone, IAEA, INDC(NDS)-0833, 2021). A site's number counts its element's sites in the structure's order. None is given as a value, since a gradient at Ga didn't settle.", "At Ga1, Vzz = −0.98 along c and η = 0.03, so ⁶⁹Ga has C_Q = 4.06 MHz and its NQR line at 2.03 MHz. A coarser mesh of k-points changes it by 17%.", "At Ga2, Vzz = +1.05 along c and η = 0.06, so ⁶⁹Ga has C_Q = 4.36 MHz and its NQR line at 2.18 MHz. A coarser mesh of k-points changes it by 15%.", "The gradient at Ga3 didn't settle, since its Vzz of about −0.13 changes by 0.20 on a coarser mesh of k-points.", "By Löwdin's projections, Ga1's p orbital along the axis of Vzz holds 1.20 electrons, and the two across it 0.95 each on average; Ga2's p orbital along the axis of Vzz holds 0.94 electrons, and the two across it 1.21 each on average. These counts move charge from anions to cations, so they compare only between sites with like neighbours, and to about 0.03 electron. In our tests such counts followed large changes of a gradient, but not always those of about 10%.", "Vzz at other sites: Mg −0.04 to +0.04, Zn −0.14. Vzz at Zn is unsure, since it changes much with the k-points.", "At another element's site that isn't called unsure, a coarser mesh of k-points may change the gradient by up to a quarter, or by 0.04 × 10²¹ V/m² where it is small.", "The remaining notes are on the crystal's structure and ground state.", "The crystal's relaxation began in space group Pmma with 16 atoms in the primitive cell, and ended within 0.03 Å of the higher symmetry of space group P4/mmm.", "Started from a learned potential's guess instead, DFT relaxes the crystal into another form, with space group Pmma and 18.22 Å³ per atom, which is 4 meV per atom lower."]}, "run_times": {"this_property": ["r²SCAN single point with electric field gradients, 2 runs (16 atoms): 12 s (320 k-points) and 19 s (630 k-points) on 16 vCPUs (AMD EPYC).", "r²SCAN single point (16 atoms, 320 k-points): 19 s on 16 vCPUs (AMD EPYC).", "Together these used 13 vCPU-minutes."]}}